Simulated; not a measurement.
{"formula": "NiGeO3", "space_group": "Pmma", "property": "infrared spectrum", "method": {"name": "r²SCAN+U (U = 2.4 eV on Ni), from the harmonic vibrations at Γ and the Born charges, with those charges from Berry phases, and with the electronic permittivity in HSE06", "program": "dft", "known_error": "In our tests of r²SCAN on 200 measured infrared and Raman lines of 41 crystals, half of the frequencies were within 1.6% and nine in ten within 7%, soft ones worst, but no intensity was compared with a measurement; none of those tests was on a magnet."}, "notes": ["Only a few kinds of bond are examined in naming a mode's motion, so it may also stretch others.", "The lines are at their harmonic, transverse frequencies, and a negative one is imaginary. Stability away from Γ wasn't calculated. Intensities are areas, averaged over directions and for a mole of the formula as it's written. A relative one has the largest as 100, and is null where symmetry forbids the line. Brackets give the direction of the field that is absorbed. Only the main shares of the kinetic energy are given.", "The remaining notes are on the crystal's structure and ground state.", "In our tests on oxides of divalent Mn or Ni, the gap in r²SCAN with a U was mostly too narrow, by up to 1.8 eV.", "r²SCAN+U can choose the wrong magnetic order, or give one to a crystal that really has none."], "caution": "Some of these results are doubtful; see the notes after them.", "values": {"infrared_active_lines": 13, "strongest_line_cm-1": null, "as_calculated_for_the_unstable_structure": {"strongest_line_cm-1": 503, "its_intensity_km_per_mol": 667, "total_intensity_km_per_mol": 2725, "highest_polar_longitudinal_frequency_cm-1": 877, "lines": [{"frequency_cm-1": -59, "symmetry": "B3u (∥ a)", "relative_intensity": 2, "raman_active": false, "kinetic_energy": "Ni 68%, O 20%"}, {"frequency_cm-1": 108, "symmetry": "B1u (∥ c)", "relative_intensity": 5, "raman_active": false, "kinetic_energy": "Ni 90%"}, {"frequency_cm-1": 116, "symmetry": "Au", "relative_intensity": null, "raman_active": false, "kinetic_energy": "Ni 70%, O 30%"}, {"frequency_cm-1": 130, "symmetry": "B3g", "relative_intensity": null, "raman_active": true, "kinetic_energy": "Ge 85%, O 15%"}, {"frequency_cm-1": 131, "symmetry": "B2g", "relative_intensity": null, "raman_active": true, "kinetic_energy": "Ge 59%, O 41%"}, {"frequency_cm-1": 153, "symmetry": "B3u (∥ a)", "relative_intensity": 29, "raman_active": false, "kinetic_energy": "O 70%, Ni 30%"}, {"frequency_cm-1": 184, "symmetry": "B2u (∥ b)", "relative_intensity": 3, "raman_active": false, "kinetic_energy": "Ge 46%, Ni 40%"}, {"frequency_cm-1": 191, "symmetry": "Ag", "relative_intensity": null, "raman_active": true, "kinetic_energy": "Ge 72%, O 28%"}, {"frequency_cm-1": 272, "symmetry": "B2g", "relative_intensity": null, "raman_active": true, "kinetic_energy": "O 91%"}, {"frequency_cm-1": 319, "symmetry": "B1u (∥ c)", "relative_intensity": 36, "raman_active": false, "kinetic_energy": "Ni 55%, O 42%"}, {"frequency_cm-1": 321, "symmetry": "B1u (∥ c)", "relative_intensity": 11, "raman_active": false, "kinetic_energy": "O 59%, Ge 24%, Ni 18%"}, {"frequency_cm-1": 323, "symmetry": "B3u (∥ a)", "relative_intensity": 2, "raman_active": false, "kinetic_energy": "Ni 55%, O 42%"}, {"frequency_cm-1": 346, "symmetry": "B3u (∥ a)", "relative_intensity": 28, "raman_active": false, "kinetic_energy": "O 55%, Ge 32%"}, {"frequency_cm-1": 371, "symmetry": "B1g", "relative_intensity": null, "raman_active": true, "kinetic_energy": "O 100%"}, {"frequency_cm-1": 400, "symmetry": "B3g", "relative_intensity": null, "raman_active": true, "kinetic_energy": "O 97%"}, {"frequency_cm-1": 411, "symmetry": "Ag", "relative_intensity": null, "raman_active": true, "kinetic_energy": "O 99%"}, {"frequency_cm-1": 458, "symmetry": "B2g", "relative_intensity": null, "raman_active": true, "kinetic_energy": "O 83%, Ge 17%"}, {"frequency_cm-1": 493, "symmetry": "Au", "relative_intensity": null, "raman_active": false, "kinetic_energy": "O 70%, Ni 30%"}, {"frequency_cm-1": 503, "symmetry": "B2u (∥ b)", "relative_intensity": 100, "raman_active": false, "kinetic_energy": "O 71%, Ni 27%"}, {"frequency_cm-1": 542, "symmetry": "Ag", "relative_intensity": null, "raman_active": true, "kinetic_energy": "O 79%, Ge 21%", "motion": "stretches Ge–O"}, {"frequency_cm-1": 556, "symmetry": "B1u (∥ c)", "relative_intensity": 26, "raman_active": false, "kinetic_energy": "O 77%, Ge 20%", "motion": "stretches Ge–O"}, {"frequency_cm-1": 620, "symmetry": "B3g", "relative_intensity": null, "raman_active": true, "kinetic_energy": "O 88%", "motion": "stretches Ge–O"}, {"frequency_cm-1": 626, "symmetry": "B2u (∥ b)", "relative_intensity": 48, "raman_active": false, "kinetic_energy": "O 88%", "motion": "stretches Ge–O"}, {"frequency_cm-1": 756, "symmetry": "B3u (∥ a)", "relative_intensity": 76, "raman_active": false, "kinetic_energy": "O 86%", "motion": "stretches Ge–O"}, {"frequency_cm-1": 823, "symmetry": "B1u (∥ c)", "relative_intensity": 43, "raman_active": false, "kinetic_energy": "O 90%", "motion": "stretches Ge–O"}, {"frequency_cm-1": 836, "symmetry": "Ag", "relative_intensity": null, "raman_active": true, "kinetic_energy": "O 94%", "motion": "stretches Ge–O"}, {"frequency_cm-1": 854, "symmetry": "B2g", "relative_intensity": null, "raman_active": true, "kinetic_energy": "O 85%, Ge 15%", "motion": "stretches Ge–O"}]}}, "structure": {"cell": {"a": 7.802, "b": 3.007, "c": 4.713}, "sites": [["Ni", "2a", 0, 0, 0], ["Ge", "2f", 0.25, 0.5, 0.4694], ["O", "2e", 0.25, 0, 0.6889], ["O", "4j", 0.0751, 0.5, 0.2424]], "relaxed_in": "r²SCAN+U (U = 2.4 eV on Ni)", "starting_structure": "a calculated one from the Open Quantum Materials Database"}, "ground_state": {"method": "r²SCAN+U", "program": "dft", "energy_above_hull_meV_per_atom": 118, "magnetic_order": "antiferromagnetic"}, "notes_on_the_results": {"notes": ["Those differ slightly, which adds to the error of any difference between the runs, and can by itself fail a check.", "The field's k-mesh was a little too coarse. So HSE06's response is corrected by half of the change that PBEsol+U shows from that mesh to a converged one, since HSE06's electronic permittivity changed by about that share in our tests. Uncorrected, the mean electronic permittivity is 3.70. In our tests HSE06's electronic permittivity was 5% below the measured one in MnO, and 7 to 25% below PBEsol+U's in four oxides.", "By symmetry, the optical modes are 4Ag + B1g + 4B2g + 3B3g, seen in Raman spectra alone; 5B1u + 3B2u + 5B3u, seen in infrared spectra alone; and 2Au, seen in neither.", "No line or strength counts as a value, since the structure is unstable.", "The Born charges, as means over directions and each element's atoms, are 2.13 for Ni, 3.48 for Ge and −1.87 for O. A line's dipole needn't follow from the mean Born charges, since their principal values run from −2.51 to −1.38 for O.", "An imaginary frequency means that in r²SCAN+U the crystal would distort along that vibration. Moving the atoms along the vibration at 59i cm⁻¹ would lower the space group to Pmc2_1.", "The remaining notes are on the crystal's structure and ground state.", "Another structure of this formula, one built by analogy with a form of MnGeO₃, in space group R-3, lies 92 meV per atom below the crystal."]}, "run_times": {"this_property": ["r²SCAN+U finite-difference Γ-point phonons with their ground state (20 atoms, 72 k-points, spin-polarised): 3.1 min on 16 vCPUs (AMD EPYC).", "r²SCAN+U single point with Berry-phase polarisation, 13 runs (20 atoms, 144 k-points, spin-polarised): 10 to 50 s each on 16 vCPUs (AMD EPYC), summing to 8.2 min.", "HSE06 single point (20 atoms, 24 k-points, spin-polarised): 28 s on 16 vCPUs (AMD EPYC).", "HSE06 DFPT permittivity and Born charges with their ground state (20 atoms, 24 k-points, spin-polarised): 21 min on 32 vCPUs (AMD EPYC).", "PBEsol+U single point, 2 runs (20 atoms, spin-polarised): 10 s (48 k-points) and 25 s (180 k-points) on 4 vCPUs (AMD EPYC).", "PBEsol+U single point with band energies, 2 runs (20 atoms, 180 k-points, spin-polarised): 10 s (bands at 8 k-points) and 16 s (bands at 63 k-points) on 16 vCPUs (AMD EPYC).", "PBEsol+U DFPT permittivity and Born charges with their ground state (20 atoms, 24 k-points, spin-polarised): 81 s on 16 vCPUs (AMD EPYC).", "PBEsol+U DFPT permittivity and Born charges with their ground state (20 atoms, 72 k-points, further k-points of its own for the field's response, spin-polarised): 54 s on 16 vCPUs (AMD EPYC).", "Together these used 15 vCPU-hours."]}}